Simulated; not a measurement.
{"formula": "Sn2SbAs", "space_group": "R3m", "property": "relaxed structure and formation energy", "method": {"name": "r²SCAN+rVV10", "program": "dft"}, "notes": ["A learned potential took the relaxation's first steps, and DFT finished it. No distortion of lower symmetry was looked for, except any that an order of spins or orbitals brings, so the crystal may be unstable against one.", "The values with spin–orbit coupling rest on a further run, with no atom moved. All the others leave it out.", "The hull is built from a list of measured and predicted phases of these elements, in the same method. Most of those were relaxed by a learned potential and then loosely by DFT, which in a few left the potential's cell as it was.", "The states at the Fermi level are averaged over about 0.1 eV.", "A label such as Sn1 counts that element's sites, in the structure's order.", "Our list of phases has no other structure of this formula, so none was compared."], "values": {"formation_energy_eV_per_atom": 0.033, "energy_above_hull_meV_per_atom": 89, "cohesive_energy_eV_per_atom": 3.16, "band_gap_eV": 0.0, "states_at_fermi_level_per_eV_per_atom": 0.4, "unenhanced_sommerfeld_coefficient_mJ_per_K2_per_mol_of_atoms": 0.95, "density_g_per_cm3": 6.9, "volume_Å3_per_atom": 26.13, "magnetic_order": "none", "formation_energy_with_spin_orbit_eV_per_atom": 0.035, "band_gap_with_spin_orbit_eV": 0.0, "states_at_fermi_level_with_spin_orbit_per_eV_per_atom": 0.4, "dimensions_of_bonding": 3, "is_polar": true, "nearest_neighbours_Å": {"Sn–As": 2.84, "Sn–Sb": 3.05}, "neighbours": {"Sn1": "3 As at 2.84 Å and 3 Sb at 3.05 Å", "Sn2": "3 As at 2.92 Å and 3 Sb at 3.09 Å", "Sb": "6 Sn (3 at 3.05 and 3 at 3.09 Å) [trigonal prism]", "As": "6 Sn (3 at 2.84 and 3 at 2.92 Å) [AsSn₆ octahedron]"}, "shortest_distances_of_other_pairs_Å": {"Sn–Sn": 3.98}, "lowest_mixture_of_other_formulas": [{"formula": "Sn4As3", "space_group": "R-3m", "share_of_atoms": 0.583, "formation_energy_eV_per_atom": -0.087, "structure_is_from": "the Materials Project"}, {"formula": "SnSb", "space_group": "C2/m", "share_of_atoms": 0.333, "formation_energy_eV_per_atom": -0.014, "structure_is_by_analogy": true}, {"formula": "Sb", "share_of_atoms": 0.083}], "energy_above_that_mixture_meV_per_atom": 89}, "structure": {"cell": {"a": 4.049, "c": 22.082}, "sites": [["Sn", "3a", 0, 0, 0], ["Sn", "3a", 0, 0, 0.1804], ["Sb", "3a", 0, 0, 0.4219], ["As", "3a", 0, 0, 0.5932]], "relaxed_in": "r²SCAN+rVV10", "before_relaxation": {"source": "a calculated one from the Alexandria database", "space_group": "R3m", "cell": {"a": 4.092, "c": 22.473}, "sites": [["Sn", "3a", 0, 0, 0], ["Sn", "3a", 0, 0, 0.1814], ["Sb", "3a", 0, 0, 0.4224], ["As", "3a", 0, 0, 0.5927]]}}, "notes_on_the_results": {"notes": ["Through its 3 As, each Sn shares edges with 3 Sn, and corners with 9 Sn (Sn–As–Sn 88 to 178°). That count leaves out Sb.", "The formation energy is relative to grey Sn, rhombohedral Sb and grey As.", "No lower state came from starting with parallel or opposed spins."], "on_the_method": {"known_error": "On compounds with a large volume per atom in our tests, it missed measured formation enthalpies by 0.06 eV per atom and volumes by 1.7% on average. Its competing phases and elements may have used any of our builds. Put on one zero, their energies agreed within 0.13 meV per atom in nine of ten, but about one magnetic run in fifty ended in another state."}}, "run_times": {"relaxation_and_ground_state": ["The learned potential PET-MAD, first guess at the structure, which DFT may not use (4 atoms): 9 s on 4 vCPUs (Intel Xeon).", "r²SCAN+rVV10 single point, 5 runs: from 6 s (4 atoms, 100 k-points, spin-polarised) to 10 s (4 atoms, 392 k-points, spin-polarised, light settings) on 4 vCPUs (AMD EPYC), summing to 40 s.", "r²SCAN+rVV10 single point, 2 runs (8 atoms, 196 k-points, spin-polarised, light settings): 8 to 10 s each on 16 vCPUs (AMD EPYC).", "r²SCAN+rVV10 relaxation (4 atoms, 392 k-points, 8 steps): 20 s on 4 vCPUs (AMD EPYC).", "r²SCAN+rVV10 relaxation (4 atoms, 2,048 k-points, 7 steps): 19 s on 16 vCPUs (AMD EPYC).", "r²SCAN+rVV10 single point with band energies (4 atoms, 500 k-points, bands at 213 k-points): 12 s on 4 vCPUs (AMD EPYC).", "r²SCAN+rVV10 single point with density of states (4 atoms, 1,372 k-points): 18 s on 4 vCPUs (AMD EPYC).", "r²SCAN+rVV10+SOC single point with density of states (4 atoms, 1,372 k-points): 19 s on 16 vCPUs (AMD EPYC).", "Together these used 22 vCPU-minutes."]}}